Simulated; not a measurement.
{"series": "Si in place of Ti at the asymmetric 82° boundary (-1 3 -2)/(-1 0 1) of TiSi2 (C54)", "what_changes": "the coverage", "about": "These values are gathered from the members' own records, and the series may have further members that aren't given here. A pair of members is compared in the methods that have both. The methods disagree on it if two put it in opposite orders, each by more than any stated margin, and it's otherwise too close to tell if one is within that margin. Signs are counted likewise. A percentage is null where the mean size is within the margin. Agreement between methods doesn't show that they're right.", "quantities": [{"quantity": "the added specific resistance at 300 K, in fΩ m²", "methods_and_checks": ["Plane-wave DFT, of one flat boundary in a small repeat, which r²SCAN relaxed from learned potentials' proposals. Clean, it has about 2.0 fΩ m² in r²SCAN. A resistance is from the Landauer transmission, and leaves out the perfect crystals' ballistic one. We found no usable measurement of what a known amount of an impurity adds to a boundary's resistance. On elemental metals' clean boundaries this method missed its lab check, as in earlier studies, since real polycrystals resisted up to several times as much. These energies haven't been compared with measurements."], "members": [{"member": "2.48 per nm²", "note": "The added resistance includes any change of the host's own form, which wasn't told apart from the guests' effect.", "r²SCAN": 0.22, "PBEsol": 0.24, "LAK": 0.22}, {"member": "4.97 per nm²", "note": "The added resistance includes any change of the host's own form, which wasn't told apart from the guests' effect.", "r²SCAN": 0.53, "PBEsol": 0.51, "LAK": 0.54}, {"member": "9.93 per nm²", "note": "The added resistance includes any change of the host's own form, which wasn't told apart from the guests' effect. Fewer than two of the independent searches ended on a form that r²SCAN puts within 0.03 J/m² of this one, so a lower one may well exist.", "r²SCAN": 1.39, "PBEsol": 1.29, "LAK": 1.5}], "agreement": {"margin": 0.03, "all methods": {"on_each_member's_sign": {"agree": 3, "disagree": 0}, "on_each_pair's_order": {"agree": 3, "disagree": 0}}, "PBEsol against r²SCAN": {"on_each_member's_sign": {"agree": 3, "disagree": 0}, "on_each_pair's_order": {"agree": 3, "disagree": 0}, "mean_difference": -0.0333, "mean_absolute_difference_as_percent_of_the_mean_size": 6.5, "mean_absolute_difference_in_changes_between_members_as_percent_of_their_mean_size": 10.3}, "LAK against r²SCAN": {"on_each_member's_sign": {"agree": 3, "disagree": 0}, "on_each_pair's_order": {"agree": 3, "disagree": 0}, "mean_difference": 0.04, "mean_absolute_difference_as_percent_of_the_mean_size": 5.6, "mean_absolute_difference_in_changes_between_members_as_percent_of_their_mean_size": 9.4}}}, {"quantity": "the segregation energy from the bulk, in eV for each guest, which favours the boundary if negative", "methods_and_checks": ["Plane-wave DFT, of one flat boundary in a small repeat, which r²SCAN relaxed from learned potentials' proposals. Clean, it has about 2.0 fΩ m² in r²SCAN. A resistance is from the Landauer transmission, and leaves out the perfect crystals' ballistic one. We found no usable measurement of what a known amount of an impurity adds to a boundary's resistance. On elemental metals' clean boundaries this method missed its lab check, as in earlier studies, since real polycrystals resisted up to several times as much. These energies haven't been compared with measurements."], "members": [{"member": "2.48 per nm²", "note": "The added resistance includes any change of the host's own form, which wasn't told apart from the guests' effect.", "r²SCAN": -2.3, "PBEsol": -1.86, "RPBE": -2.0}, {"member": "4.97 per nm²", "note": "The added resistance includes any change of the host's own form, which wasn't told apart from the guests' effect.", "r²SCAN": -1.92, "PBEsol": -1.55, "RPBE": -1.66}, {"member": "9.93 per nm²", "note": "The added resistance includes any change of the host's own form, which wasn't told apart from the guests' effect. Fewer than two of the independent searches ended on a form that r²SCAN puts within 0.03 J/m² of this one, so a lower one may well exist.", "r²SCAN": -1.99, "PBEsol": -1.51, "RPBE": -1.73}], "agreement": {"margin": 0.1, "all methods": {"on_each_member's_sign": {"agree": 3, "disagree": 0}, "on_each_pair's_order": {"agree": 2, "disagree": 0, "too_close_to_tell": 1}}, "PBEsol against r²SCAN": {"on_each_member's_sign": {"agree": 3, "disagree": 0}, "on_each_pair's_order": {"agree": 2, "disagree": 0, "too_close_to_tell": 1}, "mean_difference": 0.43, "mean_absolute_difference_as_percent_of_the_mean_size": 20.8, "mean_absolute_difference_in_changes_between_members_as_percent_of_their_mean_size": 28.9}, "RPBE against r²SCAN": {"on_each_member's_sign": {"agree": 3, "disagree": 0}, "on_each_pair's_order": {"agree": 2, "disagree": 0, "too_close_to_tell": 1}, "mean_difference": 0.273, "mean_absolute_difference_as_percent_of_the_mean_size": 13.2, "mean_absolute_difference_in_changes_between_members_as_percent_of_their_mean_size": 10.5}}}]}